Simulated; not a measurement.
{"formula": "La2Ti3O9", "space_group": "P-1", "property": "effective masses", "method": {"name": "r²SCAN without spin–orbit coupling or phonons, as the bare bands' conductivity masses, averaged over each edge's carriers at 300 K", "program": "The DFT code and BoltzTraP2 26.3.1", "known_error": "We have no test on bands as narrow as its holes', whose masses depend strongly on the functional, and whose real carriers often hop as small polarons, while in our tests the electrons' masses of 12 semiconductors were 8% off HSE06's."}, "notes": ["A carrier's mass is the harmonic mean over directions.", "The distance to the next band is the least at one k-point, among the states within 0.1 eV of the edge.", "Values are capped at 50 mₑ. A heavier mass is only rough, and the interpolation's noise can make it far too light.", "Coordinates of k are in the reciprocal axes of the conventional cell.", "The remaining notes are on the crystal's structure and ground state.", "In a wide-gap oxide of Ti, V, Nb, Ta, Mo or W, the gap in r²SCAN is typically 0 to 15% below the measured edge of absorption, by our tests."], "caution": "The crystal's structure or ground state is in some doubt; see the notes after the results.", "structure": {"cell": {"a": 5.839, "b": 7.977, "c": 8.857, "alpha": 108.43, "beta": 107.51, "gamma": 90.93}, "sites": [["La", "2i", 0.1205, 0.1925, 0.2148], ["La", "2i", 0.1936, 0.8172, 0.4193], ["Ti", "2i", 0.2378, 0.5217, 0.0058], ["Ti", "2i", 0.3432, 0.4946, 0.6567], ["Ti", "2i", 0.4239, 0.078, 0.8504], ["O", "2i", -0.0051, 0.3297, 0.9444], ["O", "2i", 0.119, 0.0054, 0.6908], ["O", "2i", 0.1448, 0.3072, 0.4989], ["O", "2i", 0.1576, 0.5658, 0.7954], ["O", "2i", 0.2861, 0.996, 0.0019], ["O", "2i", 0.3454, 0.5406, 0.2394], ["O", "2i", 0.4218, 0.9757, 0.3115], ["O", "2i", 0.4223, 0.6769, 0.6015], ["O", "2i", 0.4448, 0.3242, 0.9322]], "relaxed_in": "r²SCAN", "starting_structure": "a calculated one from the Alexandria database"}, "values": {"electron_mass_mₑ": 2.7, "electron_masses_by_direction_mₑ": {"along a": 0.98, "at 3° from the normal to the ac plane": 16, "at 17° from the normal to the ab plane": "over 50"}, "electron_density_of_states_mass_mₑ": 4.9, "effective_density_of_conduction_states_at_300_K_per_cm3": 2.7e+20, "conduction_bottom_at": "zone-boundary point k = (0, 0.5, −0.5)", "distance_to_the_next_conduction_band_eV": 0.3, "hole_mass_mₑ": 4.4, "hole_masses_by_direction_mₑ": {"at 2° from a": 2.4, "at 16° from the normal to the ab plane": 4.5, "at 4° from the normal to the ac plane": 25}, "hole_density_of_states_mass_mₑ": 6.5, "effective_density_of_valence_states_at_300_K_per_cm3": 4.2e+20, "valence_top_at": "zone-boundary point k = (0, 0, 0.5)", "distance_to_the_next_valence_band_eV": 0.04}, "ground_state": {"method": "r²SCAN", "program": "dft", "energy_above_hull_meV_per_atom": 46, "magnetic_order": "none"}, "notes_on_the_results": {"notes": ["Electrons, whose edge lies at the zone-boundary point k = (0, 0.5, −0.5): 0.98 mₑ along a, 15.9 at 3° from the normal to the ac plane and 61 at 17° from the normal to the ab plane, with a harmonic mean of 2.74. Their density-of-states mass, with all bands and valleys, is 4.92 mₑ. At the edge's own wavevector, the next band lies 0.37 eV higher. Among the states within 0.1 eV of the edge, that vertical distance falls to about 0.30 eV.", "The remaining notes are on the crystal's structure and ground state.", "Another structure of this formula, one from the Materials Project in space group C2, lies 16 meV per atom below the crystal."]}, "run_times": {"this_property": ["r²SCAN single point with band energies, 6 runs (28 atoms, 36 k-points): from 6 s (bands at 1 k-point) to 49 s (bands at 320 k-points) on 16 vCPUs (AMD EPYC), summing to 3.2 min.", "BoltzTraP2, band interpolation and Boltzmann transport (28 atoms, 9 bands, 613 irreducible k-points): 11 s on 4 vCPUs (AMD EPYC).", "Together these used 52 vCPU-minutes."]}}